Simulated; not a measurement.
{"formula": "HfMnRu2", "space_group": "Fm-3m", "property": "Bader charges", "method": {"name": "r²SCAN, with Bader's analysis of the density", "program": "our DFT code", "known_error": "In our tests on over 100 crystals, our DFT code's and VASP's mean charges of an element differed by 0.01 e in the median, and by about 0.3 e at most, in perchlorates, where our DFT code's match a calculation with all the electrons."}, "notes": ["A Bader charge is not an oxidation state: in a salt it's usually smaller, and in an alloy it also counts how the atoms share the space.", "Our own script averages the atoms' charges, and gives any maximum of the density on a bond between two like atoms of a non-metal or metalloid to those atoms.", "Electrons between the atoms, as in an electride, count as an atom's unless the density has a maximum there.", "The values leave out spin–orbit coupling.", "The remaining notes are on the crystal's structure and ground state.", "r²SCAN can give a metal moments that are too large, or that the real one lacks, and can choose the wrong order."], "caution": "The crystal's structure or ground state is in some doubt; see the notes after the results.", "values": {"mean_charges_e": {"Hf": 1.57, "Mn": 0.65, "Ru": -1.11}, "mean_basin_volumes_Å3": {"Hf": 12.3, "Mn": 11.2, "Ru": 18.9}}, "structure": {"cell": {"a": 6.254}, "sites": [["Hf", "4a", 0, 0, 0], ["Mn", "4b", 0.5, 0.5, 0.5], ["Ru", "8c", 0.25, 0.25, 0.25]], "relaxed_in": "r²SCAN", "starting_structure": "a calculated one from the Alexandria database"}, "ground_state": {"method": "r²SCAN", "program": "our DFT code", "energy_above_hull_meV_per_atom": 51, "magnetic_order": "antiferromagnetic"}, "notes_on_the_results": {"notes": ["The remaining notes are on the crystal's structure and ground state.", "In its magnetic order, a distortion strains the crystal by up to 0.4%, which is averaged out in the structure that is given."]}, "run_times": {"this_property": ["Our DFT code, r²SCAN single point with Bader charges (8 atoms, 864 k-points, spin-polarised): 9 s on 16 vCPUs (AMD EPYC)."]}}